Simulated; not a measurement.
{"formula": "ScAu5", "space_group": "C2/m", "property": "optical response and colour of a metal", "method": {"name": "r²SCAN", "program": "dft", "known_error": "In our tests on 21 metals, its reflectance near 633 nm missed the measured one by 4 percentage points in the median, but by 19 to 28 in copper, TiN and AuAl₂, and in an earlier test by 38 in VN."}, "notes": ["The spectrum is that of independent particles, without local fields or spin–orbit coupling. The free electrons' damping isn't calculated, but taken as 0.1 eV. The transitions between bands are smeared by 0.1 eV, and their lifetimes, which would smooth peaks and dips, are left out.", "A reflectance is a flat surface's at normal incidence, and the colour is that of its mirror reflection in daylight. They and ε are means over polarisations. The film is free-standing and has that mean ε, and the sunlight is AM1.5G. The sphere is far smaller than the wavelength, and a value for a range is a mean over photon energy. The dip is the lowest clear local minimum from 390 to 750 nm, and its place is only rough.", "r²SCAN puts the filled d bands of Au too high, so any transitions from them begin too low, in a true metal by some tenths of an eV.", "The lowest plasmon is taken as the first energy at which ε₁ rises through zero with an ε₂ under 2, or under 5 if that zero is sharp. The strongest peak of energy loss can lie far higher. Over 8 eV ε₁ often grazes zero, so the plasmon can be many eV wide, and another zero could have counted. Its energy hasn't been tested against measurement."], "values": {"unscreened_plasma_energy_of_free_electrons_eV": 5.13, "least_unscreened_plasma_energy_over_polarisations_eV": 4.87, "polarisation_of_plasmon_and_onset": "in the direction in which the crystal conducts best", "lowest_plasmon_eV": 10.46, "interband_onset_eV": null, "reflectance_percent": {"450 nm": 46, "550 nm": 47, "633 nm": 58, "650 nm": 58}, "permittivity_at_633_nm": {"ε1": -3.6, "ε2": 14}, "dip_in_reflectance": {"wavelength_nm": 510, "reflectance_percent": 40}, "interband_ε2": {"0.5 eV": 69, "0.75 eV": 54, "1 eV": 38, "1.25 eV": 23, "1.5 eV": 16, "2 eV": 13, "3 eV": 17, "5 eV": 7.1}, "plasmonic_quality_−ε1/ε2_at_633_nm": 0.26, "colour_CIELAB": {"L*": 75, "a*": 10, "b*": 3, "C*": 10}, "sunlight_absorbed_by_an_opaque_piece_percent": 38, "daylight_through_a_10_nm_film_percent": 35, "width_of_hyperbolic_range_eV": 0.0, "absorption_of_a_small_sphere_in_water_um2_per_um3": {"400 to 700 nm": 17, "700 to 1350 nm": 5.3}, "mean_interband_ε2_from_800_to_2500_nm": 39}, "structure": {"cell": {"a": 9.285, "b": 4.053, "c": 5.957, "beta": 106.91}, "sites": [["Sc", "2a", 0, 0, 0], ["Au", "2c", 0, 0, 0.5], ["Au", "4i", 0.3322, 0, 0.1646], ["Au", "4i", 0.3402, 0, 0.6717]], "relaxed_in": "r²SCAN", "starting_structure": "a calculated one from the Alexandria database"}, "ground_state": {"method": "r²SCAN", "program": "dft", "energy_above_hull_meV_per_atom": 63, "magnetic_order": "none"}, "notes_on_the_results": {"notes": ["The free electrons' plasma energy is 5.13 eV (5.5 at 5° from c, 4.9 along b and 4.9 nearly perpendicular to the bc plane). The plasmon is given for light polarised in the direction in which the crystal conducts best. That polarisation's ε₁ first rises through zero at 2.40 eV, but with an ε₂ of 7.2 that is too damped to count as a plasmon. The lowest zero that is sharp, or has little loss, is the plasmon at 10.46 eV.", "Up to 8 eV, the mean ε₂ of the transitions between bands has a local peak of 17 at 3.1 eV. For light polarised in the direction in which the crystal conducts best, the ε₂ of the transitions between bands is already over 1 at 0.3 eV, the lowest energy that is looked at, so no onset is given. A clear window, in which it stays under 1 just above the plasmon, is looked for only where the plasmon lies under 5 eV.", "At 633 nm, by axis, ε is −10 + 9.6i nearly perpendicular to the ab plane, −4.8 + 15i along b and 4.0 + 17i at 5° from a. Depending on the polarisation, the reflectance runs from 48 to 68%, a contrast of 20 points.", "Between 0.5 and 5 eV, a small sphere of it in water absorbs with its most prominent peak at 2.25 eV, where its cross-section for each volume is 23 μm² per μm³ and ε is −2.9 + 6.1i for the polarisation that absorbs most. By 5 eV that cross-section has risen further, to 70. The sphere's plasmon needs ε₁ near −3.5 and a small ε₂.", "From 1.47 eV to 2.39 eV, ε₁ is negative for one polarisation and positive for another, and that is the widest of several such stretches. But to count as hyperbolic it has to be larger in size than ε₂ in both, and no such range is 0.05 eV wide. Within that stretch it comes nearest at 2.30 eV, where ε is −2.0 + 6.6i at 6° from c and 4.8 + 16i nearly perpendicular to the bc plane."]}, "run_times": {"this_property": ["r²SCAN single point with independent-particle optics (6 atoms, 576 k-points, 93 bands, k·p interpolation between the k-points): 97 s on 4 vCPUs (AMD EPYC)."]}}